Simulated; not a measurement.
{"formula": "Th2Fe7", "space_group": "R-3m", "property": "relaxed structure and formation energy", "method": {"name": "r²SCAN", "program": "our DFT code", "known_error": "On magnetic metals in our tests, it missed measured formation enthalpies by 0.08 eV per atom and volumes by 2% on average. Its competing phases and elements may have used any of our builds. Put on one zero, their energies agreed within 0.13 meV per atom in nine of ten, but about one magnetic run in fifty ended in another state."}, "notes": ["A learned potential took the relaxation's first steps, and DFT finished it. No distortion of lower symmetry was looked for, except any that an order of spins or orbitals brings, so the crystal may be unstable against one.", "The values with spin–orbit coupling rest on a further run, with no atom moved and the spins started along c. All the others leave it out. In our tests on ThN and ThTe, the coupling raised the formation energy by 0.01 eV per atom in our DFT code, but by 0.06 and 0.03 in VASP.", "The hull is built from a list of measured and predicted phases of these elements, in the same method. Most of those were relaxed by a learned potential and then loosely by DFT, which in a few left the potential's cell as it was.", "In our tests the cohesive energies of 22 transition metals missed by 0.4 eV per atom on average, and a compound carries its elements' errors in proportion.", "In our tests the cohesive energies of Th to Cm missed by up to 1 eV per atom.", "The states at the Fermi level are averaged over about 0.1 eV.", "A label such as Th1 counts that element's sites, in the structure's order.", "r²SCAN puts the magnetic metals Cr, Fe and Co too low in energy beside many of their compounds, so one that has been made can seem unstable, most of all where that element is among its competing phases. In our tests, the formation energies of CoSb, Co₂P, Zr₂Co, HfCo₂, FeGe, FeSi and Cr₃Si lay about 0.1 to 0.2 eV per atom above measured ones, but those of Pt's alloys with Cr or Fe (CrPt₃, FePt, FePt₃ and Fe₃Pt) lay about as far below.", "Thorium has no stable isotope, so this crystal is radioactive.", "r²SCAN can give a metal moments that are too large, or that the real one lacks, and can choose the wrong order."], "structure": {"cell": {"a": 5.172, "c": 37.274}, "sites": [["Th", "6c", 0, 0, 0.3514], ["Th", "6c", 0, 0, 0.4494], ["Fe", "3a", 0, 0, 0], ["Fe", "6c", 0, 0, 0.1122], ["Fe", "6c", 0, 0, 0.2218], ["Fe", "9d", 0.5, 0, 0.5], ["Fe", "18h", 0.1684, 0.8316, 0.7243]], "relaxed_in": "r²SCAN", "before_relaxation": {"source": "a calculated one from the Materials Project", "space_group": "R-3m", "cell": {"a": 5.122, "c": 36.988}, "sites": [["Th", "6c", 0, 0, 0.3516], ["Th", "6c", 0, 0, 0.4491], ["Fe", "3a", 0, 0, 0], ["Fe", "6c", 0, 0, 0.1113], ["Fe", "6c", 0, 0, 0.2224], ["Fe", "9d", 0.5, 0, 0.5], ["Fe", "18h", 0.1661, 0.8339, 0.7236]]}}, "values": {"formation_energy_eV_per_atom": 0.035, "energy_above_hull_meV_per_atom": 35, "cohesive_energy_eV_per_atom": 4.91, "band_gap_eV": 0.0, "states_at_fermi_level_per_eV_per_atom": 0.76, "unenhanced_sommerfeld_coefficient_mJ_per_K2_per_mol_of_atoms": 1.8, "density_g_per_cm3": 9.86, "volume_Å3_per_atom": 15.99, "magnetic_order": "ferromagnetic", "kind_of_order_is_decided_in_this_method": true, "net_moment_μB_per_formula_unit": 15.58, "formation_energy_with_spin_orbit_eV_per_atom": 0.018, "band_gap_with_spin_orbit_eV": 0.0, "states_at_fermi_level_with_spin_orbit_per_eV_per_atom": 0.76, "dimensions_of_bonding": 3, "is_polar": false, "nearest_neighbours_Å": {"Fe–Fe": 2.51, "Th–Fe": 2.98}, "neighbours": {"Th1": "12 Fe (6 at 2.98, 3 at 3.06 and 3 at 3.20 Å) and 4 Th (3 at 3.28 and 1 at 3.65 Å)", "Th2": "18 Fe (6 at 2.99, 6 at 3.20 and 6 at 3.38 Å) and 2 Th at 3.65 and 3.77 Å", "Fe1": "6 Fe at 2.61 Å and 6 Th at 3.06 Å [icosahedron]", "Fe2 and Fe3": "9 Fe (6 at 2.51 to 2.54 and 3 at 2.99 Å) and 3 Th at 2.99 Å", "Fe4": "8 Fe (2 at 2.52, 2 at 2.54 and 4 at 2.59 Å) and 4 Th at 3.20 Å [icosahedron]", "Fe5": "7 Fe (2 at 2.51, 2 at 2.56 and 3 at 2.61 Å) and 5 Th (2 at 2.98, 1 at 3.20 and 2 at 3.38 Å) [icosahedron]"}, "lowest_mixture_of_other_formulas": [{"formula": "Fe", "share_of_atoms": 0.778}, {"formula": "Th", "share_of_atoms": 0.222}], "energy_above_that_mixture_meV_per_atom": 35}, "measured": ["Measured on Th2Fe7 (Ce2Ni7 type, P63/mmc): saturation moment per atom 1.07 μB (0 K).", "Measured on Th2Fe7 (P63/mmc): volume 16.08 Å³/atom (diffraction)."], "notes_on_the_results": {"notes": ["The formation energy is relative to fcc Th and ferromagnetic bcc Fe.", "Another structure of this formula, a measured one (COD 1523333) in space group P6_3/mmc, is level with the crystal, and has nearly the same volume.", "The relaxed crystal is itself among the listed phases, one from the Materials Project, and the Materials Project or the COD lists a sample in its space group."]}, "run_times": {"relaxation_and_ground_state": ["Our DFT code, r²SCAN single point, 10 runs (18 atoms): from 16 s (200 k-points, light settings) to 1.9 min (200 k-points, spin-polarised, light settings) on 4 vCPUs, summing to 8.3 min.", "Our DFT code, r²SCAN single point (36 atoms, 100 k-points, spin-polarised, light settings): 5 s on one H100 GPU.", "Our DFT code, r²SCAN relaxation, 2 runs (18 atoms, spin-polarised): 51 s (169 k-points, 5 steps) and 4.6 min (147 k-points, 6 steps) on 4 vCPUs (AMD EPYC).", "Our DFT code, r²SCAN relaxation (18 atoms, 147 k-points, spin-polarised, 7 steps): 24 s on 16 vCPUs (AMD EPYC).", "Our DFT code, r²SCAN single point, with its SCF unconverged, 8 runs (18 atoms, 200 k-points, spin-polarised, light settings): 4.6 to 12 min each on 4 vCPUs, summing to 59 min.", "Our DFT code, r²SCAN single point, 5 runs (18 atoms, 200 k-points, spin-polarised, light settings): 49 to 70 s each on one H100 GPU, summing to 5.2 min.", "Our DFT code, r²SCAN single point, 2 runs (18 atoms, 200 k-points, spin-polarised, light settings): 2.6 to 3.2 min each on 4 vCPUs (Intel Xeon).", "Our DFT code, r²SCAN single point, 3 runs (18 atoms, 200 k-points, spin-polarised, light settings): 2.1 to 4.1 min each on 16 vCPUs, summing to 9.2 min.", "Our DFT code, r²SCAN single point with band energies (18 atoms, 392 k-points, bands at 88 k-points, spin-polarised): 1.7 min on 4 vCPUs (AMD EPYC 9R45).", "Our DFT code, r²SCAN single point with density of states (18 atoms, 100 k-points, 800-point k-mesh for the density of states, spin-polarised): 18 s on 16 vCPUs (AMD EPYC).", "Our DFT code, r²SCAN+SOC single point with density of states (18 atoms, 100 k-points, 800-point k-mesh for the density of states): 5.5 min on 16 vCPUs (AMD EPYC).", "Together these used 9.5 vCPU-hours and 5.3 min of an H100."]}}